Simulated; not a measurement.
{"material": "TaRu on GaSb(001)", "family": "metallic compounds on III–V and II–VI semiconductors", "design": {"semiconductor": "GaSb", "face": "(001)", "contact": "TaRu"}, "name": "TaRu on GaSb(001)", "semiconductor": "GaSb", "semiconductor_face": "(001)", "contact": "TaRu", "contact_structure": "relaxed from COD 1523017", "contact_space_group": "P4/mmm", "spin": "none, so any magnetic order is left out", "terminating_element": null, "segregated_element": null, "method": "Periodic cells of alternating semiconductor and contact, each with two interfaces and its own orientation of the contact, which takes the strain. The learned potential PET-MAD chose each cell's endings and arrangement. Our DFT code then relaxed all but the semiconductor's middle in r²SCAN (PAW, 480 eV). A barrier joins r²SCAN's Fermi level to the bulk's HSE06 band edges through the electrostatic potential in that middle, with spin–orbit coupling in the valence edge. It and the interface energy are means of the cell's two interfaces. The interface energy is against the bulk semiconductor and the strained contact, whose strain energy is the learned potential's, at the chemical potentials given, and against the pure element for any added atoms. A relaxation has settled once its forces are under 0.12 eV/Å and the next step promises under 0.03 eV, or once they are under 0.35 eV/Å and two steps have gained under 0.03 eV.", "check_against_measurements": {"summary": "This method failed its comparison with measurements on such contacts. Against 47 published barriers of cleanly laid contacts on III–V crystals, nearly all pure metals and two on an antimony-covered face, it was 0.30 eV off (root mean square), and 0.19 eV too low on average. The difference between two contacts on one crystal was 0.22 eV off, which is worse than the 0.17 eV of predicting none, though the difference between two semiconductors under one metal did beat that. These compounds, the ordered alloys and interface energies are unchecked. So these values are this method's, and aren't known to be a real contact's.", "properties": {}}, "notes": ["with one cell, the barrier is that of the arrangement found, and another search could give a different one", "every interface is clean and at 0 K; the search lets the outer 3 to 4 Å of each crystal mix, which for a reactive metal can take up most or all of the contact, as that may be only 11 Å thick", "the search is short and can miss the lowest arrangement, and the barriers have no image lowering or band bending", "the k-mesh is shifted to leave out the zone's centre, so states at a band's very edge aren't sampled; a negative barrier means that the Fermi level lies in the band, and its size is rough", "VASP supplied the band edges' small steps from the k-mesh to the true extrema, and the spin–orbit shift"], "caution": "Some of these results are doubtful; see the notes after them.", "electron_barrier_eV": 0.25, "hole_barrier_eV": 0.28, "hse06_band_gap_eV": 0.54, "interface_energy_J_per_m2": 0.07, "values_are": "means over the cells", "cells_without_a_result": 0, "barrier_standard_error_eV": 0.18, "barrier_standard_error_is": "from the difference between a cell's two interfaces", "chemical_potentials_against_the_elements_eV": {"Ga": -0.23, "Sb": -0.23, "Ta": -0.35, "Ru": -0.35}, "cells": [{"contact_face": "(001)", "contact_strains_percent": [0.6, 0.6], "area_angstrom2": 37.6, "formula": "Ga19Ru20Sb16Ta16", "electron_barrier_eV": 0.25, "hole_barrier_eV": 0.28, "interface_energy_J_per_m2": 0.07, "rough_electron_barriers_at_the_semiconductors_upper_and_lower_faces_from_the_field_in_its_middle_eV": [0.08, 0.43], "k_mesh": [4, 4, 1], "largest_force_eV_per_angstrom": 0.068, "relaxation_settled": true, "thickest_mixed_layer_angstrom": 0.0, "contact_atoms": 36, "contact_atoms_over_3.6_angstrom_from_the_semiconductors": 20, "structure_from_the_learned_potential": {"lattice_angstrom": [[4.336, 4.336, 0.0], [-4.336, 4.336, 0.0], [-2.097, -1.903, 39.963]], "species": ["Ta", "Ta", "Ta", "Ta", "Ru", "Ru", "Ru", "Ru", "Ga", "Ga", "Ga", "Sb", "Ga", "Sb", "Sb", "Ga", "Ga", "Sb", "Sb", "Ga", "Ga", "Sb", "Sb", "Ga", "Ga", "Sb", "Sb", "Ga", "Ga", "Sb", "Sb", "Ga", "Ga", "Sb", "Sb", "Ga", "Ga", "Sb", "Sb", "Sb", "Ga", "Ga", "Ga", "Ru", "Ru", "Ru", "Ru", "Ta", "Ta", "Ta", "Ta", "Ru", "Ru", "Ru", "Ru", "Ta", "Ta", "Ta", "Ta", "Ru", "Ru", "Ru", "Ru", "Ta", "Ta", "Ta", "Ta", "Ru", "Ru", "Ru", "Ru"], "cartesian_positions_angstrom": [[-0.041, 2.178, -15.799], [-2.221, 4.361, -15.794], [2.114, 4.33, -15.795], [-0.066, 6.513, -15.787], [2.115, 6.513, -14.282], [4.274, 4.37, -14.241], [-0.063, 4.319, -14.236], [2.091, 2.178, -14.193], [2.101, 4.414, -12.738], [-2.238, 4.283, -12.739], [0.012, 6.516, -12.703], [-0.028, 2.18, -12.388], [-1.445, 6.503, -10.719], [2.158, 4.596, -9.994], [-2.177, 4.073, -9.995], [0.011, 0.037, -8.461], [0.009, 4.307, -8.46], [0.018, 2.171, -6.89], [-0.016, 6.508, -6.925], [-2.168, 2.168, -5.366], [2.168, 2.168, -5.366], [-2.168, 4.336, -3.833], [2.168, 4.336, -3.833], [0.0, 0.0, -2.3], [0.0, 4.336, -2.3], [0.0, 2.168, -0.766], [0.0, 6.504, -0.766], [-2.168, 2.168, 0.766], [2.168, 2.168, 0.766], [-2.168, 4.336, 2.3], [2.168, 4.336, 2.3], [0.0, 0.0, 3.833], [0.0, 4.336, 3.833], [0.0, 2.168, 5.366], [0.0, 6.504, 5.366], [-2.172, 2.126, 6.93], [2.172, 2.126, 6.931], [-1.509, 4.297, 8.396], [1.514, 4.298, 8.398], [0.005, 6.8, 10.691], [-2.14, 4.596, 11.009], [2.151, 4.598, 11.01], [0.005, 2.446, 11.113], [0.006, 0.24, 12.53], [2.193, 2.427, 12.549], [-2.182, 2.426, 12.552], [0.005, 4.615, 12.594], [0.007, 6.778, 14.104], [-2.169, 4.602, 14.11], [2.182, 4.601, 14.111], [0.007, 2.434, 14.13], [2.176, 2.438, 15.774], [0.006, 4.608, 15.776], [0.006, 0.27, 15.784], [-2.163, 2.438, 15.773], [-2.158, 4.607, 17.478], [0.009, 2.44, 17.477], [0.009, 6.775, 17.482], [2.177, 4.607, 17.478], [2.176, 2.44, 19.139], [0.007, 4.608, 19.135], [0.009, 0.273, 19.138], [-2.16, 2.441, 19.14], [-2.152, 4.61, 20.801], [0.014, 2.445, 20.798], [0.013, 6.774, 20.799], [2.179, 4.609, 20.796], [2.181, 2.443, 22.508], [0.014, 4.612, 22.52], [0.014, 0.276, 22.495], [-2.155, 2.446, 22.505]]}, "structure_relaxed_in_r2scan": {"lattice_angstrom": [[4.336, 4.336, 0.0], [-4.336, 4.336, 0.0], [-2.106, -1.906, 39.723]], "species": ["Ta", "Ta", "Ta", "Ta", "Ru", "Ru", "Ru", "Ru", "Ga", "Ga", "Ga", "Sb", "Ga", "Sb", "Sb", "Ga", "Ga", "Sb", "Sb", "Ga", "Ga", "Sb", "Sb", "Ga", "Ga", "Sb", "Sb", "Ga", "Ga", "Sb", "Sb", "Ga", "Ga", "Sb", "Sb", "Ga", "Ga", "Sb", "Sb", "Sb", "Ga", "Ga", "Ga", "Ru", "Ru", "Ru", "Ru", "Ta", "Ta", "Ta", "Ta", "Ru", "Ru", "Ru", "Ru", "Ta", "Ta", "Ta", "Ta", "Ru", "Ru", "Ru", "Ru", "Ta", "Ta", "Ta", "Ta", "Ru", "Ru", "Ru", "Ru"], "cartesian_positions_angstrom": [[-0.022, 2.162, -15.639], [-2.2, 4.332, -15.641], [2.152, 4.341, -15.638], [-0.025, 6.511, -15.606], [2.158, 6.504, -14.113], [4.309, 4.359, -14.078], [-0.027, 4.311, -14.061], [2.123, 2.169, -14.03], [2.13, 4.38, -12.586], [-2.204, 4.294, -12.588], [0.09, 6.502, -12.545], [-0.027, 2.174, -12.23], [-1.318, 6.507, -10.576], [2.124, 4.6, -9.923], [-2.214, 4.078, -9.924], [-0.03, 0.046, -8.418], [-0.03, 4.291, -8.421], [0.013, 2.169, -6.857], [-0.021, 6.504, -6.91], [-2.168, 2.168, -5.366], [2.168, 2.168, -5.366], [-2.168, 4.336, -3.833], [2.168, 4.336, -3.833], [0.0, 0.0, -2.3], [0.0, 4.336, -2.3], [0.0, 2.168, -0.766], [0.0, 6.504, -0.766], [-2.168, 2.168, 0.766], [2.168, 2.168, 0.766], [-2.168, 4.336, 2.3], [2.168, 4.336, 2.3], [0.0, 0.0, 3.833], [0.0, 4.336, 3.833], [0.0, 2.168, 5.366], [0.0, 6.504, 5.366], [-2.175, 2.128, 6.914], [2.176, 2.128, 6.918], [-1.512, 4.302, 8.369], [1.512, 4.307, 8.367], [-0.006, 6.731, 10.676], [-2.136, 4.54, 10.993], [2.128, 4.539, 10.993], [-0.002, 2.388, 11.192], [-0.006, 0.18, 12.472], [2.196, 2.374, 12.476], [-2.201, 2.374, 12.503], [-0.004, 4.581, 12.523], [0.004, 6.731, 14.094], [-2.184, 4.543, 14.087], [2.177, 4.558, 14.09], [-0.012, 2.376, 14.115], [2.165, 2.382, 15.553], [-0.008, 4.554, 15.56], [-0.002, 0.221, 15.706], [-2.176, 2.388, 15.7], [-2.082, 4.648, 17.432], [0.091, 2.483, 17.437], [-0.092, 6.639, 17.45], [2.077, 4.472, 17.443], [2.187, 2.413, 19.339], [0.018, 4.582, 19.344], [0.01, 0.237, 18.87], [-2.159, 2.405, 18.86], [-2.216, 4.511, 20.737], [-0.05, 2.344, 20.73], [0.116, 6.846, 20.723], [2.281, 4.68, 20.724], [2.206, 2.429, 22.468], [0.036, 4.6, 22.466], [0.047, 0.264, 22.605], [-2.125, 2.436, 22.604]]}}], "notes_on_the_results": {"notes": ["the chemical potentials given are in the middle of the range that the two crystals allow; the search could add or remove atoms at those, as if from a reservoir, and the interface energy includes what that gained; had the two crystals been their only source, with pure elements left over, the same cells would give about 0.5 J/m², or less if those elements reacted in turn", "at electron barriers under 0.20 eV the Fermi level is inside r²SCAN's own conduction band, whose electrons may hold the barrier up", "the learned potential has this contact's own cell up to 4% from r²SCAN's, so its choice of cells, and the strain energy that the interface energy rests on, are less sure", "the calculated gap is 0.2 to 0.4 eV narrower than the measured one"]}, "run_times": ["structure search with the learned potential PET-MAD, 2 runs (71 to 93 atoms): 340 to 410 s each on 16 vCPUs (AMD EPYC, Intel Xeon).", "r²SCAN relaxation in our DFT code (71 atoms): 114 s on 16 vCPUs (AMD EPYC).", "r²SCAN single point in our DFT code (71 atoms): 156 s on 16 vCPUs (AMD EPYC)."]}